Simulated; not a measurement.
{"formula": "TiRh4Zn2Al", "space_group": "P4/mmm", "property": "surface energy and work function", "of": {"face": "(1 0 1)", "terminations": ["2 Zn, with 2 Rh at 0.87 Å beneath it as cut", "2 Rh, with TiAl at 0.87 Å beneath it as cut"]}, "method": {"name": "r²SCAN on a slab", "program": "dft", "known_error": "In our r²SCAN tests, work functions were 0.2 eV too low on average and up to 0.7 (37 faces of 16 crystals), and five elements' mean surface energies within 21% of measurement; compounds' are untested."}, "notes": ["The surface stress is rough: in our test on one face of a metal, it went from 0.8 to 1.9 N/m with the mesh and the thickness.", "The cut breaks 25.7 Rh–Zn (2.58 to 2.61 Å), 19.2 Rh–Rh (2.97 to 3.06 Å), 9.6 Ti–Zn (2.99 to 3.01 Å), 9.6 Zn–Al (2.99 to 3.01 Å), 6.4 Rh–Al (2.58 Å) and 6.4 Ti–Rh (2.61 Å) bonds per nm², for the two new faces together.", "The slab's two sides differ, so its energy and stress are their means, and any pair of numbers is in the order of the terminations.", "The slab is bare and stoichiometric. A learned potential (PET-OMat) chose its cut and starting positions, from which r²SCAN relaxed it, with its middle held. A reconstruction may have been missed, and no other thickness was tried."], "values": {"mean_surface_energy_J_per_m2": 2.57, "work_function_eV": [4.31, 4.49], "mean_tensile_surface_stress_averaged_over_directions_N_per_m": 2.1, "outer_atoms_move_out_from_slab_middle_A": [{"Zn": -0.06}, {"Rh": -0.11}]}, "structure": {"cell": {"a": 4.233, "c": 6.029}, "sites": [["Ti", "1a", 0, 0, 0], ["Rh", "4i", 0, 0.5, 0.2541], ["Zn", "1b", 0, 0, 0.5], ["Zn", "1c", 0.5, 0.5, 0], ["Al", "1d", 0.5, 0.5, 0.5]], "relaxed_in": "r²SCAN", "starting_structure": "a calculated one from the Open Quantum Materials Database", "slab": {"atoms": 24, "thickness_A": 10.4, "surface_cell": {"a": 4.23, "b": 7.37, "gamma": 90.0}}}, "ground_state": {"method": "r²SCAN", "program": "dft", "energy_above_hull_meV_per_atom": 0, "magnetic_order": "none"}, "notes_on_the_results": {"notes": ["Another cut of this face gives 2.57 J/m², as the mean of its two sides.", "Another cut of this face gives 2.51 J/m².", "Another cut of this face gives 2.52 J/m², as the mean of its two sides."]}, "run_times": {"this_property": ["The learned potential PET-OMat, first guess at the structure, which DFT may not use (8 atoms): 7 s on 4 vCPUs (Intel Xeon).", "The learned potential PET-OMat, screening and relaxations of candidate slabs, 3 runs (at most 112 atoms): from 30 s (1 face) to 2.6 min (13 faces) on 16 vCPUs, summing to 3.6 min.", "r²SCAN relaxation in a fixed cell, 7 runs (cell with vacuum): from 29 s (24 atoms, 81 k-points, 5 steps) to 80 s (48 atoms, 25 k-points, 5 steps) on 16 vCPUs, summing to 6.4 min.", "r²SCAN single point, 9 runs: from 9 s (16 atoms, 1,100 k-points) to 95 s (48 atoms, 100 k-points, cell with vacuum) on 16 vCPUs, summing to 7.7 min.", "r²SCAN single point, 3 runs (8 atoms): from 17 s (1,859 k-points) to 67 s (1,872 k-points) on 4 vCPUs (Intel Xeon), summing to 2.1 min.", "Together these used 4.9 vCPU-hours.", "These runs were for 7 cuts of its faces together."]}}